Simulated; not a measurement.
{"formula": "TaMoCo", "space_group": "Ima2", "property": "Bader charges", "method": {"name": "r²SCAN, with Bader's analysis of the density", "program": "our DFT code", "known_error": "In our tests on over 100 crystals, our DFT code's and VASP's mean charges of an element differed by 0.01 e in the median, and by about 0.3 e at most, in perchlorates, where our DFT code's match a calculation with all the electrons."}, "notes": ["A Bader charge is not an oxidation state: in a salt it's usually smaller, and in an alloy it also counts how the atoms share the space.", "Our own script averages the atoms' charges, and gives any maximum of the density on a bond between two like atoms of a non-metal or metalloid to those atoms.", "Electrons between the atoms, as in an electride, count as an atom's unless the density has a maximum there.", "The values leave out spin–orbit coupling.", "The remaining notes are on the crystal's structure and ground state.", "r²SCAN puts the magnetic metals Cr, Fe and Co too low in energy beside many of their compounds, so one that has been made can seem unstable, most of all where that element is among its competing phases."], "structure": {"cell": {"a": 4.855, "b": 5.998, "c": 6.005}, "sites": [["Ta", "4b", 0.25, 0.1589, 0], ["Mo", "4b", 0.25, 0.6609, 0.1809], ["Co", "4a", 0, 0, 0.3419]], "relaxed_in": "r²SCAN", "starting_structure": "a calculated one from the Alexandria database"}, "values": {"mean_charges_e": {"Ta": 0.92, "Mo": 0.11, "Co": -1.03}, "mean_basin_volumes_Å3": {"Ta": 14.6, "Mo": 16.1, "Co": 13.0}}, "ground_state": {"method": "r²SCAN", "program": "our DFT code", "energy_above_hull_meV_per_atom": 108, "magnetic_order": "none"}, "run_times": {"this_property": ["Our DFT code, r²SCAN single point with Bader charges (6 atoms, 10×10×10 k-mesh): 37 s on 4 vCPUs (AMD EPYC)."]}}